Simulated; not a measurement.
{"formula": "MnO", "space_group": "Fm-3m", "property": "the thermal expansion, the Grüneisen parameter, and the volume and bulk modulus when warm", "method": {"name": "quasi-harmonic phonons, starting from the crystal as relaxed in r²SCAN+U (U = 1.7 eV on Mn)", "program": "The DFT code; the learned potential PET-OMat", "settings": {"functional": "r2SCAN+U", "axes": false}, "run_in": "r²SCAN+U", "by_quantity": ["bulk modulus: r²SCAN+U, Reuss's bound at 300 K", "Grüneisen parameter, linear thermal expansion: r²SCAN+U, quasi-harmonic to first order, at 300 K", "heat capacity: r²SCAN+U, quasi-harmonic to first order, at constant pressure, with the electrons' part, if any, at 300 K", "mean linear thermal expansion: r²SCAN+U, quasi-harmonic to first order"], "in_general": "Phonons at a few wavevectors are calculated with the crystal pulled and pushed, after relaxing it in the chosen functional. Grüneisen's relation gives the expansion, at the volume of 0 K. Further anharmonicity and magnetic disorder are left out. For 50 simple crystals at 300 K, PBEsol and r²SCAN were typically 5–10% off measurement, and one time in ten a quarter off (Adachi, 2009; Corruccini and Gniewek, 1961; others). The DFT code gives the forces and stresses. Our own scripts take the compliance and the phonons by finite differences, and sum over the modes. Learned potentials, on structures that they relaxed, usually guide the choice of wavevectors and swelling.", "caveats": ["Learned potentials only chose its wavevectors and screened its stability.", "Here the full approximation takes each frequency as a straight line in the strain. In our test on seven cubic crystals, a fifth to a third of its rise over the first-order value came from that simplification.", "This first-order formula was chosen here over the full quasi-harmonic one because it matched measured expansions better, and this crystal may have been among those compared."]}, "values": {"mean_linear_thermal_expansion_at_300_K_by_r²SCAN+U_in_10⁻⁶/K": 11.8, "mean_linear_thermal_expansion_from_300_to_1000_K_by_r²SCAN+U_in_10⁻⁶/K": 13.1, "mean_Grüneisen_parameter_at_300_K_by_r²SCAN+U": 1.71, "thermal_pressure_coefficient_at_300_K_by_r²SCAN+U_in_MPa/K": 5.53, "Reuss_bulk_modulus_at_300_K_by_r²SCAN+U_in_GPa": "152.6 (and 160.3 at 0 K without vibrations)", "heat_capacity_at_constant_pressure_at_300_K_by_r²SCAN+U_in_J/(K·mol_of_atoms)": 21.9, "volume_at_300_K_with_vibrations_by_r²SCAN+U_in_Å³_per_atom": "11.11 (and 10.96 without them)", "mean_linear_thermal_expansion_at_300_K_in_the_full_quasi-harmonic_approximation_by_r²SCAN+U_in_10⁻⁶/K": 12.5, "share_of_the_positive_part_of_the_expansion_at_300_K_that_modes_with_a_negative_Grüneisen_parameter_cancel_by_r²SCAN+U_in_%": 0}, "structure": {"cell": {"a": 4.442}, "sites": [["Mn", "4a", 0, 0, 0], ["O", "4b", 0.5, 0.5, 0.5]], "relaxed_in": "r²SCAN+U (U = 1.7 eV on Mn)", "starting_structure": "a measured one from the Crystallography Open Database"}, "notes_on_the_results": {"notes": ["Thermal expansion, quasi-harmonic to first order, in the DFT code with r²SCAN+U. The phonons are frozen waves at 7 special wavevectors, in supercells of up to 16 atoms, with the crystal pulled and pushed by up to 0.8%. The wavevectors were chosen by the learned potential PET-OMat, which gives 13.5 × 10⁻⁶/K for the mean coefficient, on a structure that the potential relaxed and DFT didn't. In our tests such a set typically missed a denser one's mean coefficient by 1%, and one time in ten by 4%.", "At 300 K the mean linear coefficient is 11.8 × 10⁻⁶/K. The mean coefficient is 5.3 at 100 K, 10.1 at 200 K, 12.6 at 400 K, 12.9 at 500 K, 13.3 at 700 K, 13.5 at 1000 K and 13.5 at 1300 K, and averages 13.1 from 300 to 1000 K. The modes and the stiffness are kept as at 0 K, so a real crystal's coefficient usually rises further when hot.", "At 300 K the coefficient is the mean Grüneisen parameter, 1.71, times the heat capacity, 3.24 J/(K cm³), over three times the bulk modulus, 156.1 GPa by Reuss's bound, all at the volume that zero-point motion gives at 0 K. The first two multiply to the thermal pressure coefficient, by which the pressure rises at fixed volume: 5.53 MPa/K. The full quasi-harmonic approximation, which lets the crystal soften as it swells, gives 12.5 × 10⁻⁶/K, and in insulators tends to overshoot. Here the full approximation takes each frequency as a straight line in the strain. In our test on seven cubic crystals, a fifth to a third of its rise over the first-order value came from that simplification.", "The lower half of the modes, at 174 cm⁻¹ on average and with 88% of their kinetic energy on Mn, have a Grüneisen parameter of 1.54, and add 5.8 × 10⁻⁶/K to the mean coefficient. For the upper half (355 cm⁻¹, 88% on O) those are 1.91 and 6.0. In our test, a finer set of wavevectors typically moved such a parameter by under 0.1, but by up to 0.4, and a frequency by up to 6%. No mode at these wavevectors has a negative Grüneisen parameter.", "Zero-point motion changes the static crystal's volume by +0.77%, and warming to 300 K by a further +0.63%, which makes 11.11 Å³ per atom. That takes the bulk modulus from the static crystal's 160.3 GPa to 152.6. The heat capacity at 300 K is 21.5 J/(K·mol of atoms) at constant volume, and 21.9 at constant pressure.", "The calculated modes' frequencies follow, in cm⁻¹ at the volume of 0 K, with each one's Grüneisen parameter under an even pressure in brackets. At q = (1/4, 1/4, 1/4), which stands for 12.5% of the zone: 96 (2.31), 99 (2.35), 211 (1.06), 242 (3.21), 268 (2.92), 517 (1.07). At q = (1/2, 1/2, 0), which stands for 12.5% of the zone: 134 (2.61), 166 (0.82), 255 (1.46), 257 (2.69), 341 (2.11), 470 (1.13). At q = (3/4, 1/4, 1/4), which stands for 25.0% of the zone: 140 (1.03), 174 (1.68), 252 (1.19), 301 (2.48), 328 (1.96), 449 (1.29). At q = (1/2, 0, 0), which stands for 12.5% of the zone: 115 (0.10), 115 (0.38), 204 (2.46), 280 (2.76), 305 (2.64), 463 (0.92). At W, which stands for 12.5% of the zone: 181 (0.83), 195 (1.49), 207 (1.15), 355 (1.66), 375 (1.78), 379 (1.77). At q = (1/2, 1/2, 0), which stands for 12.5% of the zone: 135 (2.84), 165 (0.72), 244 (2.85), 245 (1.37), 340 (2.11), 463 (1.08). At q = (3/4, 1/4, 1/4), which stands for 12.5% of the zone: 141 (1.34), 179 (1.68), 235 (0.88), 283 (2.56), 323 (2.02), 447 (1.26). Here q is in the reciprocal axes of the conventional cell.", "In DFT the crystal is stable at the wavevectors that were calculated, near the volume that zero-point motion gives it, and hasn't been tested elsewhere. It is stable throughout the zone in the learned potential PET-OMat, on a structure that the potential relaxed and DFT didn't. Left out are defects, melting and other changes of phase, and any anharmonicity beyond the modes' shift with strain. The spins keep their order at 0 K, so what its loss does to the volume, which makes Invar and other magnets shrink, is left out too."], "on_the_method": {"caveats": ["The wavevectors were chosen by the learned potential PET-OMat, which gives 13.5 × 10⁻⁶/K for the mean coefficient, on a structure that the potential relaxed and DFT didn't. In our tests such a set typically missed a denser one's mean coefficient by 1%, and one time in ten by 4%.", "For the upper half (355 cm⁻¹, 88% on O) those are 1.91 and 6.0. In our test, a finer set of wavevectors typically moved such a parameter by under 0.1, but by up to 0.4, and a frequency by up to 6%."]}}, "run_times": {"this_calculation": ["The learned potential PET-OMat, relaxation, and quasi-harmonic phonons in supercells (2-atom unit cell): 23 s on 4 vCPUs (AMD EPYC).", "r²SCAN+U single point, 8 runs (4 atoms, 500 k-points, spin-polarised): 4 to 13 s each on 4 vCPUs (Intel Xeon), summing to 53 s.", "r²SCAN+U single point, 30 runs (16 atoms, spin-polarised): from 17 s (120 k-points) to 1.8 min (144 k-points) on 16 vCPUs, summing to 20 min.", "Together these used 5.4 vCPU-hours."]}}